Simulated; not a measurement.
{"reaction": "SnCl3(OEt) → SnCl3 + OEt", "what": "Loss of OEt from trichloro(ethoxo)tin as a radical, in the gas", "ligands": {"OEt": "ethoxo"}, "about": "Each species is calculated as one uncharged molecule in vacuum, in its lowest form found, whatever its form in a real solid, liquid or vapour. Molecules are chosen to fill series, and some have never been made.", "series": ["Loss of OEt from MCl3(OEt) as a radical, in the gas", "Loss of X from SnCl3X as a radical, in the gas", "Loss of OEt from Sn(OEt)Z3 as a radical, in the gas"], "method": {"program": "The DFT code, in Gaussian basis sets, with all electrons and scalar relativity (X2C).", "structures": "Shapes, conformers and spins were searched with the learned potential OrbMol-v2. The lowest few of each spin were then relaxed in PBE0-D3(BJ), which also gave the harmonic vibrations. That used x2c-TZVPPall on C and H, and the energies' basis on other atoms.", "energies": "Single points on those structures, each with a search for lower electronic states, in x2c-TZVPPall (quadruple zeta from K on) with added diffuse functions, and with no counterpoise correction. Open shells are unrestricted, and so is a singlet where that lowers it. Each species has the spin that is lowest in ωB97M-V, which is the main method. ωB97M(2) is a double hybrid.", "CCSD(T)": "On restricted Hartree–Fock orbitals, in x2c-TZVPPall, plus MP2's change on going to x2c-QZVPPall with added diffuse functions. Hf to Hg instead have cc-pwCVTZ-PP and cc-pwCVQZ-PP, with core potentials. The valence is correlated, with any shells just under it, and the rest is frozen. It isn't extrapolated to a complete basis.", "thermal_terms": "An ideal gas at 1 bar, of rigid rotors with PBE0-D3(BJ)'s unscaled harmonic vibrations. The entropy of modes under about 100 cm⁻¹ is damped by Grimme's formula. Only one conformer counts, so entropies and free energies of floppy molecules are rough. All the methods share these terms, and the spin–orbit shift.", "charges_and_bond_orders": "Intrinsic charges and spin populations come from the DFT code's own form of intrinsic atomic orbitals, and bond orders are Wiberg–Mayer indices in similar orbitals.", "spin_orbit_coupling": "Its shift is that of self-consistent two-component PBE0, in a triple-zeta basis with spin–orbit core potentials on heavy atoms. A light degenerate radical has its first-order lowering instead, and a free F, Cl or Br atom has its hydride's shift plus that lowering (an atom's from the DFT code's built-in PBE atom)."}, "check_against_measurements": "This reaction counts as unchecked, as the check had too few cases like it. On 36 measured main-group bond enthalpies (nearly all to H, halogens or alkyls, and none of them to Ga or In), ωB97M-V is off by a mean of 10 kJ/mol (3.1%), and passes the marks that were set beforehand.", "check_of_the_search": "Of 139 random reactions that were searched again, with 2.5 times the effort and other random starts, 0 of 263 species and 2 of 32 saddles came out over 4 kJ/mol lower. The largest fall in a barrier was 41 kJ/mol (13%). The reaction enthalpies moved by a mean of 0.1 kJ/mol (0.04%). That leaves out 1 whose repeat hadn't ended.", "products_less_reactants": {"enthalpy_at_298_K_kJ_per_mol": {"ωB97M-V": 298.0, "PBE0-D3(BJ)": 279.5, "r²SCAN-D4": 275.4, "ωB97M(2)": 313.0, "CCSD(T)": 315.0}, "agreement": "The 5 values agree on its sign. They span 40 kJ/mol, or 13% of ωB97M-V's.", "its_parts_kJ_per_mol": {"ωB97M-V electronic energy": 312.7, "spin–orbit shift": -0.2, "PBE0-D3(BJ) zero-point energy": -16.5, "heating to 298 K": 2.1}, "PBE0-D3(BJ)_entropy_at_298_K_J_per_mol_K": 185, "ωB97M-V_Gibbs_energy_at_1_bar_kJ_per_mol": {"298 K": 243, "500 K": 203, "700 K": 164}, "D3(BJ)_dispersion's_part_of_PBE0's_value_kJ_per_mol": 13.1}, "the_broken_bond_in_PBE0-D3(BJ)": {"ligand": "OEt", "distances_Å": {"Sn–O": 1.933}, "bond_order": 0.76, "relaxed_force_constant_N_per_m": 348, "ligand's_intrinsic_charge_e": -0.41, "ligand's_Bader_charge_e": -0.56, "electronic_energy_to_part_the_unrelaxed_fragments_kJ_per_mol": 304, "their_relaxation_afterwards_kJ_per_mol": {"the rest": -3, "the ligand": -7}}, "ceilings_on_the_rate": {"method": "A rough ceiling, as no path was searched: the equilibrium constant, times the rate at which the two products would rejoin if every collision of hard spheres 5 Å across did so, and at most kT/h. A barrier to rejoining, a change of spin or the need to line up makes the real rate lower, perhaps by powers of ten. It's the forward rate alone, in the high-pressure limit, so a small molecule at a reactor's pressure can be far slower, and a surface far faster. The rates aren't checked against measurements, and an error of 10 kJ/mol changes one 8-fold at 300 °C. The methods share their entropies, whose error can be tenfold too, and isn't in the spread.", "200 °C": {"log10_of_the_rate_per_s": {"ωB97M-V": -13.2, "PBE0-D3(BJ)": -11.2, "r²SCAN-D4": -10.7, "ωB97M(2)": -14.9, "CCSD(T)": -15.1}, "spread_across_methods_in_powers_of_ten": 4.4, "in_ωB97M-V": {"set_by": "the products' parting", "ΔH_kJ_per_mol": 297, "log10_of_the_prefactor_of_exp(−ΔH/RT)_per_s": 19.6}}, "300 °C": {"log10_of_the_rate_per_s": {"ωB97M-V": -7.5, "PBE0-D3(BJ)": -5.8, "r²SCAN-D4": -5.4, "ωB97M(2)": -8.8, "CCSD(T)": -9.0}, "spread_across_methods_in_powers_of_ten": 3.6, "in_ωB97M-V": {"set_by": "the products' parting", "ΔH_kJ_per_mol": 296, "log10_of_the_prefactor_of_exp(−ΔH/RT)_per_s": 19.5}}, "400 °C": {"log10_of_the_rate_per_s": {"ωB97M-V": -3.4, "PBE0-D3(BJ)": -2.0, "r²SCAN-D4": -1.7, "ωB97M(2)": -4.6, "CCSD(T)": -4.7}, "spread_across_methods_in_powers_of_ten": 3.1, "in_ωB97M-V": {"set_by": "the products' parting", "ΔH_kJ_per_mol": 295, "log10_of_the_prefactor_of_exp(−ΔH/RT)_per_s": 19.5}}}, "species": [{"species": "SnCl3(OEt)", "name": "trichloro(ethoxo)tin", "formula": "C2H5Cl3OSn", "spin": "singlet", "starts_relaxed": {"by the learned potential": 24, "by DFT, until clearly higher": 3}, "in_PBE0-D3(BJ)": {"bonds_to_the_centre": [{"ligand": "Cl", "count": 1, "distances_Å": {"Sn–Cl": 2.288}, "bond_order": 0.87, "relaxed_force_constant_N_per_m": 252, "ligand's_intrinsic_charge_e": -0.33}, {"ligand": "Cl", "count": 2, "distances_Å": {"Sn–Cl": 2.299}, "bond_order": 0.83, "relaxed_force_constant_N_per_m": 239, "ligand's_intrinsic_charge_e": -0.35}, {"ligand": "OEt", "count": 1, "distances_Å": {"Sn–O": 1.933}, "bond_order": 0.76, "relaxed_force_constant_N_per_m": 348, "ligand's_intrinsic_charge_e": -0.41}], "angles_degrees": {"Cl–Sn–Cl": [109, 111], "Cl–Sn–O": [107, 109, 112]}, "centre's_charge_e": {"intrinsic": 1.44, "Bader": 2.17}, "dipole_moment_D": 2.06, "highest_filled_level_eV": -8.65, "orbital_gap_eV": 5.97, "zero_point_energy_kJ_per_mol": 194.0, "entropy_at_298_K_J_per_mol_K": 442, "strongest_harmonic_infrared_bands_[cm⁻¹,km/mol]": [[392, 69], [401, 67], [1097, 118], [1119, 65], [3032, 48]], "atoms_Å": "Sn 0.000 0.000 0.000; Cl -1.381 -1.275 -1.304; Cl -0.357 -0.556 2.202; Cl 2.209 -0.395 -0.520; C 1.023 2.950 1.274; C 0.552 2.866 -0.157; O -0.423 1.851 -0.362; H 0.180 3.084 1.953; H 1.564 2.045 1.571; H 1.710 3.790 1.401; H 0.061 3.796 -0.454; H 1.403 2.715 -0.832"}}, {"species": "SnCl3", "name": "tin trichloride", "formula": "Cl3Sn", "spin": "doublet", "⟨S²⟩_in_ωB97M-V": 0.755, "starts_relaxed": {"by the learned potential": 16, "by DFT, until clearly higher": 3}, "in_PBE0-D3(BJ)": {"bonds_to_the_centre": [{"ligand": "Cl", "count": 3, "distances_Å": {"Sn–Cl": 2.331}, "bond_order": 0.89, "relaxed_force_constant_N_per_m": 207, "ligand's_intrinsic_charge_e": -0.33}], "angles_degrees": {"Cl–Sn–Cl": [108]}, "centre's_charge_e": {"intrinsic": 1.0, "Bader": 1.58}, "centre's_intrinsic_spin_population": 0.59, "dipole_moment_D": 1.97, "highest_filled_level_eV": -7.72, "orbital_gap_eV": 2.65, "zero_point_energy_kJ_per_mol": 8.3, "entropy_at_298_K_J_per_mol_K": 348, "strongest_harmonic_infrared_bands_[cm⁻¹,km/mol]": [[118, 6], [345, 10], [366, 146]], "atoms_Å": "Sn 0.000 0.000 0.000; Cl -1.473 1.237 1.317; Cl 0.089 1.012 -2.099; Cl 2.119 0.175 0.958"}}, {"species": "OEt", "name": "ethoxyl radical", "formula": "C2H5O", "smiles": "CC[O]", "spin": "doublet", "⟨S²⟩_in_ωB97M-V": 0.754}], "run_times": ["search over shapes, conformers and spins, with the learned potential OrbMol-v2, 3 runs (4 to 12 atoms): 22 to 63 s each on 4 vCPUs (AMD EPYC).", "PBE0-D3(BJ) relaxations and vibrations, in the DFT code (12 atoms): 230 s on 8 vCPUs (AMD EPYC).", "single points in four functionals, with PBE0's charges and bond orders, in the DFT code (12 atoms): 118 s on 8 vCPUs (AMD EPYC).", "PBE0-D3(BJ) relaxations and vibrations, in the DFT code, 2 runs (4 to 8 atoms): 45 to 277 s each on 4 vCPUs (AMD EPYC).", "single points in four functionals, with PBE0's charges and bond orders, in the DFT code, 2 runs (4 to 8 atoms): 31 to 46 s each on 4 vCPUs (AMD EPYC).", "PBE0 single points without and with spin–orbit coupling, in the DFT code, 3 runs (4 to 12 atoms): 19 to 43 s each on 4 vCPUs (AMD EPYC).", "CCSD(T) in a triple-zeta basis, and MP2 in a quadruple-zeta one, in the DFT code (12 atoms): 154 s on 16 vCPUs (AMD EPYC).", "CCSD(T) in a triple-zeta basis, and MP2 in a quadruple-zeta one, in the DFT code, 2 runs (4 to 8 atoms): 27 to 57 s each on 8 vCPUs (AMD EPYC).", "PBE0-D3(BJ) single points of the two unrelaxed fragments, in the DFT code (4 atoms): 13 s on 4 vCPUs (AMD EPYC)."]}